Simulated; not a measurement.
{"formula": "EuNi2SiP", "space_group": "I4mm", "property": "Mössbauer parameters", "of": {"nucleus": "151Eu"}, "method": {"name": "r²SCAN", "program": "dft", "known_error": "In our tests its isomer shifts missed 26 measured ones by 1.3 mm/s on average, of a range of 14."}, "notes": ["The parameters are for atoms at rest. Velocities are for the γ ray of 21.54 keV. The coupling is eQVzz, for the ground level's tabulated quadrupole moment Q of +903 mb (Stone, IAEA, INDC(NDS)-0833, 2021).", "The isomer shift is against EuF₃, from the density at the nucleus by a straight line that is fitted to the measured shifts of 26 sites. It spreads the shifts of Eu(II) about half as widely again as they are measured. For Eu(III) it has held only in oxides and a fluoride. Beside Cl and Br, r²SCAN left that ion partly divalent, and its shift 4 mm/s too low. We haven't compared this nucleus's calculated couplings with measured ones.", "Spin–orbit coupling is left out, which can move the gradients at and beside Eu. In our tests it moved some heavy elements' by next to nothing, and Bi's in Bi₂Se₃ by over half.", "The gradients are those of the magnetic state, whose order, uneven filling of the orbitals or slight distortion can give a site a gradient or an asymmetry that the structure's symmetry forbids.", "In a metal, Eu that is really trivalent or of intermediate valence can come out too nearly divalent, with a shift that is several mm/s too low.", "The remaining notes are on the crystal's structure and ground state.", "r²SCAN puts Eu's filled 4f levels too high, which narrows the gap of a compound of divalent Eu or closes it, and its volume can be 5% too small. It also binds trivalent Eu too weakly, by about 0.6 eV for each Eu atom beyond its usual error, in our test against measurement.", "r²SCAN can choose the wrong magnetic order in a metal."], "values": {"sites": {"Eu": {"isomer_shift_mm_per_s": -5.9, "quadrupole_coupling_mm_per_s": -2.31, "Vzz_1e21_V_per_m2": -1.84, "asymmetry": 0.17, "Vzz_axis": "along c"}}}, "structure": {"cell": {"a": 3.965, "c": 9.53}, "sites": [["Eu", "2a", 0, 0, 0], ["Ni", "4b", 0, 0.5, 0.246], ["Si", "2a", 0, 0, 0.3688], ["P", "2a", 0, 0, 0.6255]], "relaxed_in": "r²SCAN", "starting_structure": "a calculated one from the Open Quantum Materials Database"}, "ground_state": {"method": "r²SCAN", "program": "dft", "energy_above_hull_meV_per_atom": 8, "magnetic_order": "antiferromagnetic"}, "notes_on_the_results": {"notes": ["No hyperfine field is given, since in our tests at Eu and Gd its contact part was 3 to 8 times the whole measured field."]}, "run_times": {"this_property": ["r²SCAN single point with electric field gradients, 2 runs (10 atoms, spin-polarised): 88 s (1,440 k-points) and 2.2 min (2,640 k-points) on 16 vCPUs (AMD EPYC)."]}}